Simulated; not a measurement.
{"formula": "Ba5Mo2O10", "space_group": "Cc", "property": "surface energy and band edges", "of": {"face": "(0 1 0)", "termination": "half a plane of Ba4O2, with O at 0.20 Å beneath it as cut"}, "method": {"name": "r²SCAN+U (U = 2.7 eV on Mo) on a slab, with HSE06 for the band edges that are marked so", "program": "dft", "known_error": "Magnets with a gap are untested, and on ten faces of other crystals ionisation energies were on average 0.8 eV too low in r²SCAN and 0.4 eV off in HSE06, and up to 1.7 and 1.1 too low. No slab in those tests had a U."}, "notes": ["Those differ slightly, which adds to the error of any difference between the runs, and can by itself fail a check.", "The slab was started in the crystal's magnetic order, and no other was tried at the face.", "The moments are sizes, for each element's outermost atoms, however deep those lie. Each is within a sphere whose radius is about 0.4 of its atom's shortest bond, so a change in that bond at the face changes the value by that alone.", "The cut leaves half of one plane on each side, and a face that ends in a whole plane can have very different values.", "The cut breaks 22.1 Ba–O (2.74 to 3.09 Å) and 1.8 Mo–O (1.94 Å) bonds per nm², for the two new faces together.", "The slab is bare and stoichiometric. A learned potential (PET-OMat) chose its cut and starting positions, from which r²SCAN+U relaxed it, with its middle held. A reconstruction may have been missed.", "The remaining notes are on the crystal's structure and ground state.", "The gap in r²SCAN+U may be too narrow, but a U on Mo or W can also open a gap in a crystal that is really a metal.", "r²SCAN+U can choose the wrong magnetic order, or give one to a crystal that really has none.", "A U can give moments to a compound with one d electron that really has none, as it does the metal SrVO₃, and VO₂, whose ions really pair."], "caution": "Some of these results are doubtful; see the notes after them.", "structure": {"cell": {"a": 6.073, "b": 10.513, "c": 17.877, "beta": 90.46}, "sites": [["Ba", "4a", 0, 0, 0], ["Ba", "4a", 0.0042, -0.0027, 0.2283], ["Ba", "4a", 0.0137, 0.3365, 0.1156], ["Ba", "4a", 0.0079, 0.3164, 0.8825], ["Ba", "4a", 0.0249, 0.3458, 0.3451], ["Mo", "4a", 0.0117, 0.333, 0.5349], ["Mo", "4a", 0.4984, 0.1658, 0.1919], ["O", "4a", 0.2181, 0.4185, 0.6145], ["O", "4a", 0.2468, 0.2428, 0.4948], ["O", "4a", 0.234, 0.2732, 0.7454], ["O", "4a", 0.2493, 0.231, 0.2424], ["O", "4a", 0.2805, 0.098, 0.1085], ["O", "4a", 0.3033, 0.2594, 0.9726], ["O", "4a", 0.431, 0.4283, 0.364], ["O", "4a", 0.4908, 0.3153, 0.1175], ["O", "4a", 0.461, 0.0068, 0.2458], ["O", "4a", 0.4877, 0.0174, 0.9799]], "relaxed_in": "r²SCAN+U (U = 2.7 eV on Mo)", "starting_structure": "a guess, made by putting other elements into another crystal's structure, and relaxing or resizing it with learned potentials", "slab": {"atoms": 136, "thickness_A": 21.0, "surface_cell": {"a": 6.07, "b": 17.88, "gamma": 90.5}}}, "values": {"surface_energy_J_per_m2": 0.69, "ionisation_energy_eV": 2.81, "electron_affinity_eV": 1.31, "ionisation_energy_hse06_eV": 2.86, "electron_affinity_hse06_eV": 1.03, "gap_at_face_eV": 1.5, "tensile_surface_stress_averaged_over_directions_N_per_m": 0.6, "outer_atoms_move_out_from_slab_middle_A": {"Ba": {"least": -0.1, "greatest": 0.04}, "O": -0.16}, "moment_within_spheres_of_topmost_atoms_μB": {"Mo": 0.43}, "their_moment_within_spheres_in_the_crystal_μB": {"Mo": 0.46}}, "ground_state": {"method": "r²SCAN+U", "program": "dft", "energy_above_hull_meV_per_atom": 30, "magnetic_order": "antiferromagnetic"}, "notes_on_the_results": {"notes": ["In HSE06 the crystal and the slab may have their open shells in different states, so its band edges are less sure.", "In the slab's middle, the orbitals that have a U started from the crystal's own filling. Near its faces they went on from a thinner slab's, which had started from that too. The free atoms were slightly shaken. Some or all of the outer Mo ions ended in another filling than the crystal's. The outer ions' other fillings weren't searched, and one may lie lower.", "Another cut of this face gives 0.67 J/m².", "The remaining notes are on the crystal's structure and ground state.", "A U works against bonds between atoms of Mo or W, and favours moments in their place. In this crystal, atoms of Mo or W have moments, and their polyhedra share edges or faces. Not all such neighbours really bond. But if these do, their moments, their couplings and the gap may be false, and a form with shorter bonds may be more stable. An oxide may also seem much more stable than it is: of 36 with such moments, the U lowered the energy above the hull in 28, and by over 100 meV per atom in 11."]}, "run_times": {"this_property": ["The learned potential PET-OMat, first guess at the structure, which DFT may not use (68 atoms): 14 s on 4 vCPUs (AMD EPYC).", "The learned potential PET-OMat, screening and relaxations of candidate slabs, 5 runs: from 8 s (at most 96 atoms) to 7.5 min (at most 200 atoms, 3 faces) on 16 vCPUs (AMD EPYC), summing to 20 min.", "r²SCAN+U single point, 14 runs (spin-polarised): from 36 s (68 atoms, 2 k-points, cell with vacuum) to 21 min (204 atoms, 4 k-points, cell with vacuum) on 16 vCPUs, summing to 62 min.", "r²SCAN+U single point, 6 runs (spin-polarised): from 4.6 min (68 atoms, 216 k-points) to 65 min (204 atoms, 20 k-points, cell with vacuum) on 32 vCPUs, summing to 3.4 h.", "r²SCAN+U relaxation in a fixed cell, 8 runs (spin-polarised): from 1.9 min (68 atoms, 3 k-points, cell with vacuum, 9 steps) to 7.2 min (68 atoms, 3 k-points, cell with vacuum, 21 steps) on 16 vCPUs, summing to 35 min.", "r²SCAN+U relaxation in a fixed cell (136 atoms, 12 k-points, spin-polarised, cell with vacuum, 10 steps): 13 min on 32 vCPUs (AMD EPYC).", "r²SCAN+U single point with band energies, 4 runs (spin-polarised): from 18 s (68 atoms, 6 k-points, bands at 1 k-point) to 15 min (136 atoms, 15 k-points, bands at 17 k-points, cell with vacuum) on 16 vCPUs (AMD EPYC), summing to 40 min.", "r²SCAN+U single point, 2 runs (spin-polarised, cell with vacuum): 24 min (136 atoms, 8 k-points) and 2.9 h (204 atoms, 4 k-points) on 32 vCPUs.", "r²SCAN+U single point, with its SCF unconverged, 3 runs (204 atoms, 4 k-points, spin-polarised, cell with vacuum): 40 min to 2.0 h each on 32 vCPUs, summing to 3.9 h.", "r²SCAN+U single point, out of memory, 2 runs (204 atoms, 4 k-points, spin-polarised, cell with vacuum): 22 s each on 32 vCPUs.", "HSE06 single point with band energies (68 atoms, 4 k-points, bands at 1 k-point, spin-polarised): 2.6 min on 32 vCPUs (AMD EPYC).", "PBEsol+U single point, 2 runs (68 atoms, 4 k-points, spin-polarised): 38 to 58 s each on 4 vCPUs (AMD EPYC).", "PBEsol+U search for the lowest filling of the orbitals (68 atoms, 4 k-points, spin-polarised, light settings): 3.3 min on 16 vCPUs (AMD EPYC).", "HSE06 single point with band energies (68 atoms, 4 k-points, bands at 1 k-point, spin-polarised): 12 min on 32 vCPUs (AMD EPYC).", "HSE06 single point, 2 runs (68 atoms, 2 k-points, spin-polarised, cell with vacuum): 26 to 33 min each on 32 vCPUs (AMD EPYC).", "Together these used 427 vCPU-hours.", "These runs were for 7 cuts of its faces together."]}}